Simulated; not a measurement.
{"formula": "MoTe2O7", "space_group": "P2_1/c", "property": "refractive index and optical absorption", "method": {"name": "r²SCAN by independent particles, moved to HSE06's gap, without excitons, local fields, phonons or spin–orbit coupling", "program": "dft", "known_error": "In our tests on 54 crystals with direct gaps over 1.2 eV, it missed the refractive index measured below the gap by 3% on average, while Abbe numbers were about a quarter too high, and absorption near the edge was often only half the measured."}, "notes": ["If p, d or f levels of Te form a band edge, spin–orbit coupling mixes them, which can brighten a weak or forbidden transition, though not one that parity forbids.", "The onsets share the error of HSE06's gap. In our tests on 35 oxides of early transition metals to which it gave over 4 eV, HSE06's gap was always wider than the measured one, mostly an edge of absorption, by 1.0 eV on average.", "Coordinates of k are in the reciprocal axes of the conventional cell.", "The remaining notes are on the crystal's structure and ground state.", "In a wide-gap oxide of Ti, V, Nb, Ta, Mo or W, the gap in r²SCAN is typically 0 to 15% below the measured edge of absorption, by our tests."], "structure": {"cell": {"a": 4.32, "b": 8.768, "c": 15.916, "beta": 95.76}, "sites": [["Mo", "4e", 0.1236, 0.1348, 0.0679], ["Te", "4e", 0.1597, 0.5379, 0.7747], ["Te", "4e", 0.3007, 0.7008, 0.1096], ["O", "4e", 0.0302, 0.6053, 0.55], ["O", "4e", 0.0333, 0.1742, 0.5635], ["O", "4e", 0.0604, 0.1016, 0.1845], ["O", "4e", 0.0939, 0.1461, 0.356], ["O", "4e", 0.4212, 0.6579, 0.6945], ["O", "4e", 0.4267, 0.5256, 0.1898], ["O", "4e", 0.4808, 0.6267, 0.4322]], "relaxed_in": "r²SCAN", "starting_structure": "a measured one from the Crystallography Open Database"}, "values": {"refractive_index_at_long_wavelengths": 2.14, "electronic_permittivity": 4.57, "refractive_index_at_589_nm": 2.21, "refractive_index_at_589_nm_by_polarisation": {"at 37° from c": 2.15, "along b": 2.23, "at 43° from a": 2.26}, "birefringence_at_long_wavelengths": 0.097, "birefringence_at_589_nm": 0.112, "abbe_number": 21, "onset_of_direct_absorption_at_1_per_μm_eV": 4.12, "onset_above_band_gap_eV": 0.08, "onset_of_direct_absorption_at_10_per_μm_eV": 4.23, "direct_absorption_at_589_nm_per_μm": 0, "efficiency_of_an_ideal_solar_cell_0.5_μm_thick_by_direct_absorption_percent": 0.0}, "ground_state": {"method": "r²SCAN", "program": "dft", "energy_above_hull_meV_per_atom": 0, "magnetic_order": "none"}, "notes_on_the_results": {"notes": ["Every transition is moved up by 0.89 eV, which makes the least direct gap 4.10 eV, as in HSE06. The band gap in HSE06 is 4.04 eV, and without phonons nothing is absorbed between the two.", "The transition across r²SCAN's least direct gap, at a point near k = (0, 0.11, 0), is weak: its Kane energy 2|p|²/m is 0.10 eV, as a mean over polarisations. The first transition at that point whose mean Kane energy is 1 eV or more lies 1.13 eV higher.", "The polarisations' onsets lie close together: their spread, from where one reaches 1 per μm to where all do, is 0.06 eV.", "Up to 11 eV, the mean ε₂, smoothed, has a peak of 6.6 at 6.0 eV."]}, "run_times": {"this_property": ["HSE06 single point with band energies (40 atoms, 18 k-points, bands at 9 k-points): 46 s on 32 vCPUs (AMD EPYC).", "r²SCAN single point with independent-particle optics, 2 runs (40 atoms, 36 k-points): 30 s (1 k-point for the optics, 84 empty bands) and 10 min (145 empty bands) on 16 vCPUs (AMD EPYC).", "Together these used 3.2 vCPU-hours."]}}